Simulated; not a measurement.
{"formula": "RbBe2P3O10", "space_group": "C2/c", "property": "point defect", "of": {"defect": "Al on Be's site"}, "method": {"name": "r²SCAN supercell at one k-point, searched from several starting structures in PBEsol, relaxed in VASP, given its energies by single points in our DFT code, corrected for its size, and set against HSE06's band edges", "program": "VASP 6.6.1 for the supercells' structures, with our DFT code for their energies, our DFT code for the band edges and the permittivity, and pydefect 0.10.1 for the correction", "known_error": "Twenty donors' levels were 0.15 eV from measured ones on average, but the seven deeper than 0.1 eV were 0.4 off and the worst 1.4; formation energies were 0.5 eV off for Schottky and Frenkel pairs, nearly all in halides, and a like calculation of neutral oxygen vacancies was 0.8 eV off. All those tests but the oxygen vacancies' had VASP's energies for the supercells, and not our DFT code's. The cells weren't relaxed again in our DFT code, which would usually change the energies only slightly."}, "notes": ["Charges from +1 to −1 were calculated, in a supercell of 128 atoms whose images lie 12.2 Å apart. There, at one mean-value k-point, away from Γ, VASP relaxed 13 defect structures with PBEsol, and then, with r²SCAN, the best at each charge that the defect held. A relaxation stops, often at its first step in the second functional, once it is predicted to gain under 4 meV more in the first or 8 meV in the second, and that gain is counted. One that runs out of steps may have up to 50 meV left. The size correction (after Kumagai and Oba) uses a static permittivity of 4.7 to 6.1 by axis.", "The remaining notes are on the crystal's structure and ground state.", "The gap in r²SCAN is typically 20 to 30% too narrow, by our tests."], "caution": "Some of these results are doubtful; see the notes after them.", "structure": {"cell": {"a": 12.213, "b": 8.715, "c": 8.956, "beta": 117.4}, "sites": [["Rb", "4e", 0, 0.2001, 0.25], ["Be", "8f", 0.2438, 0.0438, 0.0623], ["P", "4e", 0, 0.6188, 0.25], ["P", "8f", 0.1828, 0.1849, 0.7467], ["O", "8f", 0.0486, 0.2709, 0.6523], ["O", "8f", 0.106, 0.4727, 0.8763], ["O", "8f", 0.1707, 0.0675, 0.8625], ["O", "8f", 0.1955, 0.115, 0.6018], ["O", "8f", 0.2246, 0.1893, 0.1629]], "relaxed_in": "r²SCAN", "starting_structure": "a measured one from the Crystallography Open Database"}, "values": {"host_band_gap_eV": 7.6, "stable_charges": [1, -1], "transition_levels": [{"charges": "+1/-1", "above_valence_band_eV": 5.33, "below_conduction_band_eV": 2.27}], "formation_energy_with_fermi_level_at_valence_band_top_eV": {"+1": -3.02, "0": 3.28, "-1": 7.64}, "formation_energy_with_fermi_level_in_mid_gap_eV": 0.78, "growth_for_these_energies": {"favours_the_defect": "most", "chemical_potentials_from_elements_at_0_K_eV": {"Al": -3.68, "Be": -2.84}, "in_equilibrium_with": ["elemental P", "solid RbBePO₄ from the Materials Project", "solid AlPO₄ from the Materials Project", "solid RbAlP₂O₇ (structure by analogy)"]}}, "ground_state": {"method": "r²SCAN", "program": "our DFT code", "energy_above_hull_meV_per_atom": 0, "magnetic_order": "none"}, "notes_on_the_results": {"notes": ["Aligned by the mean electrostatic potential, HSE06's valence-band top lies 0.87 eV below r²SCAN's, and its conduction-band bottom 0.31 eV above r²SCAN's, whose gap is 6.42 eV with the supercell's settings. Unless it is said below, a deep level stays put while those edges move, so its depth changes by that edge's shift.", "The formation energies and levels are from single points in our DFT code with r²SCAN, at the same k-point, on the structures that VASP relaxed: the perfect cell's and the defect's at charges of +1, 0 and −1. The elements' energies are our DFT code's too, as the chemical potentials are. The structures, the spins and the orbitals that decide which states count are VASP's. So are r²SCAN's own gap and band edges above.", "The level (+1/−1) takes more than one electron at once (negative U), and there the charge 0 lies 0.97 eV higher.", "At a charge of +1, it has 4 O at 1.72 to 1.76 Å, where Be had 4 O at 1.60 to 1.66 Å. At a charge of −1, it has 4 O at 1.70 to 1.77 Å, where Be had 4 O at 1.60 to 1.66 Å, and lies 0.3 Å off the site, and one O atom has moved 1.3 Å away from the defect's site.", "O₂ is taken as no richer than at 1000 K and 1 bar, and all else is at 0 K. With the Fermi level less than 3.02 eV above the valence-band top its energy is below zero, so it would form until it had pushed the Fermi level back.", "Only the nearest neighbours are listed, so longer bonds may be left out. HSE06 often makes so wide a gap too narrow, by a few tenths of an eV or, in the widest, by over 2 eV, so levels may lie further from one edge or both than is given, and one just inside the true gap may be missed. The edges' error also passes into the formation energies of charged states, and of those with a shallow or localised carrier."]}, "run_times": {"this_property": ["Our DFT code, r²SCAN single point (32 atoms, 3×3×3 k-mesh): 12 s on 4 vCPUs (AMD EPYC).", "Our DFT code, HSE06 single point with band energies (32 atoms, 16 k-points, bands at 1 k-point): 68 s on 16 vCPUs (AMD EPYC).", "Our DFT code, r²SCAN single point with band energies (32 atoms, 48 k-points, bands at 4 k-points): 10 s on 16 vCPUs (AMD EPYC).", "Our DFT code, r²SCAN DFPT Γ-point phonons, permittivity and Born charges with their ground state (32 atoms, 3×3×3 k-mesh, further k-points of its own for the field's response): 52 s on 16 vCPUs (AMD EPYC).", "pydefect, finite-size charge corrections, 12 runs: 2 to 4 s each on 4 vCPUs, summing to 34 s.", "Our DFT code, r²SCAN single point, 4 runs (128 atoms, 1 k-point): from 43 s (charged cell) to 2.3 min (spin-polarised) on 4 vCPUs (Intel Xeon), summing to 4.8 min.", "Its runs, timed or not, include those on the perfect crystal, and any on an element, but not those behind its hull of competing phases."]}}